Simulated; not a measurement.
{"formula": "Ce2AgP2N", "space_group": "C2/m", "property": "plasma frequency and Fermi velocity", "method": {"name": "r²SCAN", "program": "The DFT code and BoltzTraP2 26.3.1", "known_error": "In our tests on 28 metals, its plasma frequencies missed the measured ones by 13% in the median and were mostly too high, most of all in the magnets Fe and FeSn, at 1.7 and 2.6 times the measured."}, "notes": ["BoltzTraP2 interpolated the bands from 650 irreducible k-points. The sums over the Fermi surface are at 300 K, without spin–orbit coupling, averaged over magnetic domains. The plasma frequency is Drude's, unscreened. All electrons are taken to have one mean free path λ, which isn't calculated. Correlations that make electrons heavier are left out.", "These are the figures of the magnetic order that is given, and can change much with that order.", "Where Ce's 4f states lie at the Fermi level, their correlation can make the real velocity and plasma frequency far lower.", "The remaining notes are on the crystal's structure and ground state.", "r²SCAN leaves the 4f electron of trivalent Ce at the Fermi level, which can make an insulator a metal. A partly filled 4f shell has several states in r²SCAN, and a calculation can end in one that is up to 0.1 eV per atom above the lowest.", "r²SCAN can give a metal moments that are too large, or that the real one lacks, and can choose the wrong order."], "caution": "The crystal's structure or ground state is in some doubt; see the notes after the results.", "values": {"plasma_frequency_eV": 0.32, "rms_fermi_velocity_1e5_m_per_s": 0.26, "resistivity_times_mean_free_path_1e-16_ohm_m2": 139, "lowest_plasma_frequency_eV": 0.22, "highest_plasma_frequency_eV": 0.43, "resistivity_times_mean_free_path_along_best_axis_1e-16_ohm_m2": 87.0, "resistivity_times_mean_free_path_along_worst_axis_1e-16_ohm_m2": 230, "spin_polarisation_of_current_percent": 26}, "structure": {"cell": {"a": 14.972, "b": 4.255, "c": 9.931, "beta": 130.61}, "sites": [["Ce", "4i", 0.1412, 0, 0.3221], ["Ce", "4i", 0.1742, 0, 0.7293], ["Ag", "4i", 0.4157, 0, 0.1242], ["P", "4i", 0.1537, 0, 0.036], ["P", "4i", 0.4509, 0, 0.5468], ["N", "4i", 0.2758, 0, 0.6268]], "relaxed_in": "r²SCAN", "starting_structure": "a calculated one, made by putting other elements into a structure from the Materials Project or the Crystallography Open Database and relaxing it with the learned potential PET-OMat"}, "ground_state": {"method": "r²SCAN", "program": "dft", "energy_above_hull_meV_per_atom": 116, "magnetic_order": "ferrimagnetic", "kind_of_order_is_decided_in_this_method": false}, "notes_on_the_results": {"notes": ["The plasma frequency is 0.43 eV at 11° from the normal to the ab plane, 0.28 along b and 0.22 at 11° from a, with a root mean square of 0.32.", "The resistivity times λ is 87.0 × 10⁻¹⁶ Ω m² at 9° from the normal to the ab plane, 172 along b and 230 at 9° from a, with a harmonic mean of 139.", "The mean plasma frequency is 0.26 eV for the majority spin and 0.20 eV for the minority spin, which add in squares. In these sums the two spins have 0.78 and 0.38 states per eV and atom, with root-mean-square velocities of 0.25 and 0.28 × 10⁵ m/s. With one relaxation time, the current's spin polarisation is 26%, in favour of the majority spin.", "The remaining notes are on the crystal's structure and ground state.", "The magnetic order is undecided, since the lowest states are too close to rank with confidence.", "In its magnetic order, a distortion shifts atoms by up to 0.05 Å, which is averaged out in the structure that is given."]}, "run_times": {"this_property": ["r²SCAN single point with band energies, 6 runs (24 atoms, 240 k-points, spin-polarised): from 4.0 min (bands at 325 k-points) to 12 min (bands at 244 k-points) on 16 vCPUs, summing to 49 min.", "BoltzTraP2, band interpolation and Boltzmann transport, 3 runs (24 atoms, 33 bands): from 5 s (92 irreducible k-points) to 9 s (650 irreducible k-points) on 4 vCPUs, summing to 20 s.", "Together these used 13 vCPU-hours."]}}